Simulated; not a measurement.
{"formula": "Ba2MnTaO6", "space_group": "Pnma", "property": "relaxed structure and formation energy", "method": {"name": "r²SCAN+U (U = 1.7 eV on Mn)", "program": "dft", "known_error": "On oxides and halides with a U in our tests, it missed measured formation enthalpies by 0.03 eV per atom and volumes by 1% on average. Its competing phases and elements may have used any of our builds. Put on one zero, their energies agreed within 0.13 meV per atom in nine of ten, but about one magnetic run in fifty ended in another state."}, "notes": ["A learned potential took the relaxation's first steps, and DFT finished it. No distortion of lower symmetry was looked for, except any that an order of spins or orbitals brings, so the crystal may be unstable against one.", "The values with spin–orbit coupling rest on a further run, with no atom moved and the spins started along c. All the others leave it out.", "The hull is built from a list of measured and predicted phases of these elements, in the same method. Most of those were relaxed by a learned potential and then loosely by DFT, which in a few left the potential's cell as it was.", "The energies of the metals with a U, and of O₂, F₂ and Cl₂, each have a shift that is fitted to measured formation enthalpies.", "A label such as O1 counts that element's sites, in the structure's order.", "The formation energy is relative to bcc Ba, Mn's fitted energy, bcc Ta and O₂'s fitted energy.", "The relaxed crystal is itself among the listed phases, one from the Materials Project.", "In our tests on oxides, the gap in r²SCAN with a U missed measured ones by 0.5 eV on average, and was about as often too wide as too narrow.", "r²SCAN+U can choose the wrong magnetic order, or give one to a crystal that really has none."], "caution": "Some of these results are doubtful; see the notes after them.", "structure": {"cell": {"a": 11.618, "b": 7.94, "c": 5.831}, "sites": [["Ba", "8d", 0.1249, 0.0004, 0.2344], ["Mn", "4c", 0.3736, 0.25, 0.2358], ["Ta", "4c", 0.1253, 0.25, 0.7318], ["O", "4c", 0.0017, 0.25, 0.4822], ["O", "4c", 0.008, 0.25, 0.966], ["O", "4c", 0.2467, 0.25, 0.9565], ["O", "4c", 0.2494, 0.25, 0.4718], ["O", "8d", 0.1258, 0.5027, 0.7291]], "relaxed_in": "r²SCAN+U (U = 1.7 eV on Mn)", "before_relaxation": {"source": "a calculated one from the Alexandria database", "space_group": "Pnma", "cell": {"a": 11.742, "b": 8.049, "c": 5.892}, "sites": [["Ba", "8d", 0.1251, 0.0004, 0.2364], ["Mn", "4c", 0.3738, 0.25, 0.2373], ["Ta", "4c", 0.1252, 0.25, 0.7338], ["O", "4c", 0.0022, 0.25, 0.4837], ["O", "4c", 0.0076, 0.25, 0.9674], ["O", "4c", 0.2464, 0.25, 0.9589], ["O", "4c", 0.249, 0.25, 0.4746], ["O", "8d", 0.1257, 0.5014, 0.7305]]}}, "values": {"formation_energy_eV_per_atom": -3.074, "energy_above_hull_meV_per_atom": 3, "band_gap_eV": 1.26, "gap_is_direct": false, "least_direct_gap_eV": 1.57, "density_g_per_cm3": 7.49, "volume_Å3_per_atom": 13.45, "magnetic_order": "antiferromagnetic", "kind_of_order_is_decided_in_this_method": true, "net_moment_μB_per_formula_unit": 0.0, "formation_energy_with_spin_orbit_eV_per_atom": -3.073, "band_gap_with_spin_orbit_eV": 1.26, "dimensions_of_bonding": 3, "is_polar": false, "nearest_neighbours_Å": {"Ta–O": 1.93, "Mn–O": 1.96, "Ba–O": 2.78}, "neighbours": {"Ba": "12 O at 2.78 to 2.97 Å [BaO₁₂ cuboctahedron]", "Mn": "6 O at 1.96 to 2.34 Å [MnO₆ octahedron, uneven bonds]", "Ta": "6 O at 1.93 to 2.09 Å [TaO₆ octahedron]", "O1, O4 and O5": "1 Mn at 1.96 to 1.99 Å, 1 Ta at 2.01 to 2.09 Å (Mn–O–Ta 175 to 178°) and 4 Ba at 2.82 to 2.97 Å", "O2 and O3": "1 Ta at 1.93 Å, 1 Mn at 2.20 to 2.34 Å (Ta–O–Mn 175 to 177°) and 4 Ba at 2.78 to 2.92 Å"}, "shortest_distances_of_other_pairs_Å": {"Ba–Mn": 3.5, "Ba–Ta": 3.51, "Ba–Ba": 3.96, "Mn–Ta": 3.97}, "lowest_mixture_of_other_formulas": [{"formula": "Ba3MnTa2O9", "space_group": "P-3m1", "share_of_atoms": 0.75, "formation_energy_eV_per_atom": -3.257, "structure_is_from": "the Materials Project"}, {"formula": "BaMnO3", "space_group": "P6_3mc", "share_of_atoms": 0.25, "formation_energy_eV_per_atom": -2.539, "structure_is_from": "the Materials Project"}], "energy_above_that_mixture_meV_per_atom": 3}, "notes_on_the_results": {"notes": ["Through its 12 O, Ba shares faces with 6 Ba, 4 Mn and 4 Ta, and corners with 12 Ba. Through its 6 O, Mn shares faces with 8 Ba, and corners with 6 Ta. Through its 6 O, Ta shares faces with 8 Ba, and corners with 6 Mn.", "Another structure of this formula, one from the Materials Project in space group I4/mmm, is level with the crystal, and has nearly the same volume.", "In rougher runs, whose k-points may differ, another magnetic order lies only 3.0 meV per Mn above the one that is given, and has a gap in r²SCAN+U that is about 0.5 eV wider.", "Occupations of the d shells' natural orbitals, out of 1 for each spin, with U = 1.7 eV on Mn: Mn, majority 1.00, 0.99 × 2, 0.98, 0.46 and minority 0.23, 0.13, 0.09, 0.07 × 2.", "The electrons with a U may settle in several states, and this is the lowest that a search found in this cell.", "The band gap is indirect, from the zone-boundary point k = (0, 0.5, 0) to the zone-boundary point k = (0, 0, 0.5). The least direct gap lies at Γ. Here k is in the reciprocal axes of the conventional cell."]}, "run_times": {"relaxation_and_ground_state": ["The learned potential PET-OMat, first guess at the structure, which DFT may not use (40 atoms): 8 s on 4 vCPUs (AMD EPYC).", "r²SCAN+U single point, 7 runs (40 atoms, spin-polarised): from 41 s to 84 s (both of those: 12 k-points, light settings) on 4 vCPUs (Intel Xeon), summing to 7.3 min.", "r²SCAN+U single point, 14 runs (spin-polarised): from 13 s (40 atoms, 24 k-points, light settings) to 73 s (80 atoms, 8 k-points, light settings) on 16 vCPUs, summing to 8.2 min.", "r²SCAN+U search for the lowest filling of the orbitals, 2 runs (40 atoms, 4 k-points, spin-polarised, light settings): 27 s to 1.8 min each on 4 vCPUs (Intel Xeon).", "r²SCAN+U relaxation (40 atoms, 16 k-points, spin-polarised, 6 steps): 33 s on 16 vCPUs (Intel Xeon).", "r²SCAN+U single point with band energies, 3 runs (40 atoms, spin-polarised): from 38 s (12 k-points, bands at 12 k-points) to 2.9 min (80 k-points, bands at 59 k-points) on 16 vCPUs (Intel Xeon), summing to 5.8 min.", "r²SCAN+U+SOC single point with band energies (40 atoms, 12 k-points, bands at 12 k-points): 81 s on 16 vCPUs (Intel Xeon).", "Together these used 4.9 vCPU-hours."]}}